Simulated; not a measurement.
{"series": "Guests put into the same voids of amorphous TaN, in which only the guest changes", "guest": "Ta", "host": "amorphous TaN", "what": "One extra Ta atom, put in turn into each cell's roomiest void and the roomiest that lies 4.5 Å or more from that, and the lowest way that was found out of the place in which it comes to rest. That can be the site of a host atom, which it has pushed away. These are single hops, often uphill or with neighbours moving too, and not a path across the film.", "method": "Plane-wave PAW DFT in our DFT code, in neutral cells at the host's own lattice, with a Gaussian smearing of 0.1 eV and no vibrational terms. r²SCAN relaxed the atoms to about 0.025 eV/Å, and ran climbing-image elastic bands to 0.06, at the one k-point (¼, ¼, ¼) and without the program's default test that a top has only one unstable direction. Its energies are single points with a search for lower electronic states, on a shifted 2×2×2 mesh, with a smooth cutoff centred on 510 eV, and are extrapolated to no smearing. PBEsol and RPBE have the same structures, scaled to the host's volume in that functional, with no relaxation or search of their own, so a very low barrier can come out negative. They start from r²SCAN's state, or for a foreign guest from V to Ni afresh, with a moment on it.", "search": "The learned potential PET-MAD-S 1.6 let the guest fall, up to six times, to any lower state that it found within 2 Å or behind a barrier under 0.3 eV. It then pulled it in up to 16 directions until it rested in a well 2 Å or more away, and relaxed up to six of those paths. r²SCAN ran up to four of the lowest. From r²SCAN's start, another learned potential then made bands to up to 32 points around the guest, and r²SCAN ran up to three of the lowest. Where r²SCAN met a lower start, both searches proposed again from there, for up to six rounds in all. r²SCAN's lowest band from the last start that moves the guest 1.8 Å or more is given, with any that ends in a well preferred. In 1 of the voids a like guest's result pointed to a much lower path or site, so its path, or its whole structure with this guest in its place, was tried too, with more rounds from any lower start. ", "definitions": "The solution energy is the cell's with the guest, less the host's and that of an atom of the guest's element. Where the host relaxed to a lower state once the guest was taken out, that state is the reference (host_settled_by_eV). The barrier is the path's top over its start, and the top over the element is the sum of those two. Any settling of the glass along the path counts in its top and end. An element's reference is its crystal, relaxed in each functional: body-centred cubic Ta. A rate is (kT/h) exp(−barrier/kT), with that prefactor assumed, for a guest that is already at the start. It ignores the hop back, and so is no rate of diffusion. Neighbours lie within 0.45 Å of the sum of the two covalent radii. Charges and volumes are Bader's, and are null where the program warned of unstable basins at or beside the guest, and for Be, whose charges proved erratic. Moments are Hirshfeld's, and in a host that is otherwise no magnet a small one on the cell alone may be an artefact. atoms_near lists those within 3.6 Å of the guest, by their x, y and z from it in Å. band is at the one k-point, and gives each image's distance of the guest from its start in Å, and its energy in eV. Of the other bands, an unfinished one was usually stopped as too high, so its top is no saddle, and one to no well ends under 0.05 eV below its top. band's_warnings are the program's own codes. estimated_change_at_a_relaxed_volume_eV comes from the pressures and the bulk modulus, and isn't included in any value.", "lab_check": "This missed its check. It rests on three loose measurements of Cu's activation energy, with a mark of 25% on average. The last probably includes the energy of solution, and our mean top over the element is 58% under it. We found no value that we could use for amorphous Ta–N, Ta–Si–N, Ti–Si–N, W–N or a carbide. In 32 scored cases in metallic glasses the same barrier was on average 53% off, and too low in all. So these single hops' barriers and rates shouldn't be taken for those of long-range diffusion. No solution energy was checked.", "known_errors": "Sites differ, so in nitrides and carbides a case's mean solution energy has a standard error of about 0.24 eV (34% of its typical size), and its mean barrier one of 0.23 eV (18%). In other hosts those are 0.16 eV (26%) and 0.18 eV (16%). A missed path leaves a barrier too high, and a missed site leaves a solution energy too high and usually its barrier too low. A settling of the glass that no run exposed counts as binding, and leaves a solution energy too low. The later rounds of the search lowered the first round's top by over 0.1 eV in 161 of 791 voids. In 5% of hops the motion across the top is chiefly the host's, so the barrier of the guest's own step may differ. In 15 cases, a search twice as hard from another seed moved 90 solution energies by a mean of 0.24 eV (31% of their mean size): 22 down and 14 up by over 0.1 eV, and at worst by 2.0. It moved 88 barriers by a mean of 0.29 eV (22% of their mean size): 22 down and 24 up by over 0.1 eV, and at worst by 2.5. It moved those 15 cases' mean barriers by a mean of 0.16 eV (12% of their mean size). Going from the one k-point to the mesh moved 1309 barriers of voids and vacancies by a mean of 0.05 eV (5% of their mean size), and a 3×3×3 mesh then moved 16 voids' barriers by a mean of 0.02 eV (1% of their mean size). VASP's r²SCAN, on the same structures, differed from 23 barriers by a mean of 0.005 eV (0.5% of their mean size). The test of a top's order left 13 voids' barriers unchanged, 12 of them in metallic glasses. Three more, in trial cells of nitrides, gave no comparison, as the repeat found a lower start. No larger cell was tried.", "the_host": {"cells": "3 periodic cells with no surface, chosen from four or five for a low energy and no strong Bragg peak, though so small a cell can be partly ordered or demixed. Learned potentials quenched them from the melt (NEP89, under 1 GPa, at about 600 K/ps; PET-MAD-S 1.6 at about 300 K/ps), with springs to keep hot anions from pairing. The learned PET-MAD-S 1.6 annealed each briefly and kept whichever of 430 or more local disturbances, swaps of unlike atoms among them, lowered it, and r²SCAN relaxed it to about zero stress. Such a glass can still settle further, and a deposited film can be more porous, less pure or crystalline.", "atoms_in_a_cell": {"N": 56, "Ta": 56}, "in_r²SCAN_without_spin": {"density_g_cm3": 13.41, "one_cell's_rough_bulk_modulus_GPa": 250, "states_at_the_Fermi_level_per_eV_and_atom": 0.26, "mean_Bader_charges_e": {"N": -1.7, "Ta": 1.7}}}, "over_the_voids": {"solution_energy_eV": {"count": 6, "mean": {"r²SCAN": 0.27, "PBEsol": -0.21, "RPBE": 0.49}, "r²SCAN's_range": [-0.31, 0.71], "r²SCAN's_standard_error": 0.18, "methods'_agreement_beyond_0.05_eV": {"on_each_member's_sign": {"agree": 2, "disagree": 3, "too_close_to_tell": 1}, "on_each_pair's_order": {"agree": 11, "disagree": 0, "too_close_to_tell": 4}}}, "barrier_eV": {"count": 6, "mean": {"RPBE": 1.43}, "r²SCAN's_range": [0.83], "r²SCAN's_standard_error": 0.27, "methods'_agreement_beyond_0.05_eV": {"on_each_member's_sign": {"agree": 6, "disagree": 0}, "on_each_pair's_order": {"agree": 12, "disagree": 2, "too_close_to_tell": 1}}}, "top_over_the_element_eV": {"count": 6, "mean": {"r²SCAN": 1.88, "PBEsol": 1.39, "RPBE": 1.92}, "r²SCAN's_range": [0.52], "r²SCAN's_standard_error": 0.3, "methods'_agreement_beyond_0.05_eV": {"on_each_member's_sign": {"agree": 6, "disagree": 0}, "on_each_pair's_order": {"agree": 12, "disagree": 1, "too_close_to_tell": 2}}}}, "voids": [{"cell": 1, "solution_energy_eV": {"r²SCAN": 0.7, "PBEsol": 0.08, "RPBE": 0.87}, "barrier_eV": {"r²SCAN": 1.46, "PBEsol": 2.19, "RPBE": 1.47}, "top_over_the_element_eV": {"r²SCAN": 2.16, "PBEsol": 2.27, "RPBE": 2.34}, "end_over_start_eV": {"r²SCAN": 0.4, "PBEsol": 0.76, "RPBE": 0.52}, "log10_of_the_hop's_rate_per_s": {"100 °C": {"r²SCAN": -6.9, "PBEsol": -16.7, "RPBE": -7.0, "spread": 9.8}, "400 °C": {"r²SCAN": 2.2, "PBEsol": -3.2, "RPBE": 2.1, "spread": 5.4}}, "host_settled_by_eV": {"r²SCAN": 0.23}, "in_r²SCAN": {"start's_distance_from_the_void_Å": 0.3, "at_the_start": {"neighbours": {"N": {"count": 5, "shortest_Å": 2.17, "mean_Å": 2.28}, "Ta": {"count": 11, "shortest_Å": 2.73, "mean_Å": 3.05}}, "charge_e": 1.21, "volume_Å³": 13.6, "moment_μB": 0.0, "atoms_near": "N 1.78 -1.23 0.18; N -2.15 0.17 0.26; N -0.23 2.15 0.51; N -0.61 -2.21 -0.22; N -0.47 0.40 2.45; Ta -1.56 -1.42 1.73; Ta 1.00 -1.98 -1.80; Ta 1.02 2.38 -1.21; Ta -1.90 1.97 -1.04; Ta -2.30 -1.44 -1.26; Ta 1.27 1.93 1.96; Ta -0.40 0.26 -3.00; Ta -1.97 1.65 1.89; Ta 3.03 -0.02 -1.05; Ta 0.81 -3.12 0.98; Ta 1.05 -0.91 3.10; N 2.51 0.38 2.32; N 2.66 2.27 0.05"}, "host_atoms_displaced_over_1_Å_at_the_start": {}, "rise_in_the_cell's_pressure_on_insertion_GPa": -0.1, "estimated_change_at_a_relaxed_volume_eV": {"solution_energy": 0.0, "barrier": -0.06}, "at_the_top": {"neighbours": {"N": {"count": 3, "shortest_Å": 1.92, "mean_Å": 2.02}, "Ta": {"count": 8, "shortest_Å": 2.66, "mean_Å": 3.06}}, "charge_e": 1.28, "volume_Å³": 14.7, "moment_μB": 0.0}, "moving_most_across_the_top": "the guest", "at_the_end": {"neighbours": {"N": {"count": 5, "shortest_Å": 2.0, "mean_Å": 2.19}, "Ta": {"count": 9, "shortest_Å": 2.8, "mean_Å": 3.07}}, "charge_e": 1.57, "volume_Å³": 12.7, "moment_μB": 0.0}, "jump_Å": 2.64, "neighbours_left_behind": 9, "other_atoms_that_moved_over_1_Å": ["N 2.9", "Ta 2.1", "N 1.6"], "band": [[0.0, 0.0], [0.7, 0.42], [1.1, 0.86], [0.6, 1.01], [0.7, 0.51], [1.1, 0.87], [1.8, 1.54], [2.3, 1.07], [2.6, 0.82], [2.6, 0.42]], "other_bands'_tops_eV": ["3.15 (unfinished)", "3.75 (unfinished)", "4.16 (unfinished)"], "moved_with_spin": false, "rise_in_the_cell's_pressure_from_start_to_top_GPa": 1.73}}, {"cell": 1, "solution_energy_eV": {"PBEsol": -0.49, "RPBE": 0.07}, "barrier_eV": {"PBEsol": 2.49, "RPBE": 2.48}, "top_over_the_element_eV": {"PBEsol": 1.99, "RPBE": 2.55}, "end_over_start_eV": {"r²SCAN": 2.56, "PBEsol": 2.37, "RPBE": 2.4}, "log10_of_the_hop's_rate_per_s": {"100 °C": {"r²SCAN": -24.4, "PBEsol": -20.7, "RPBE": -20.5, "spread": 3.9}, "400 °C": {"r²SCAN": -7.5, "PBEsol": -5.5, "RPBE": -5.4, "spread": 2.1}}, "host_settled_by_eV": {"r²SCAN": 0.23}, "in_r²SCAN": {"start's_distance_from_the_void_Å": 0.5, "at_the_start": {"neighbours": {"N": {"count": 3, "shortest_Å": 2.02, "mean_Å": 2.06}, "Ta": {"count": 12, "shortest_Å": 2.68, "mean_Å": 3.23}}, "charge_e": 1.13, "volume_Å³": 15.3, "moment_μB": 0.0}, "host_atoms_displaced_over_1_Å_at_the_start": {}, "rise_in_the_cell's_pressure_on_insertion_GPa": 1.25, "estimated_change_at_a_relaxed_volume_eV": {"solution_energy": -0.04, "barrier": -0.05}, "at_the_top": {"neighbours": {"N": {"count": 4, "shortest_Å": 2.09, "mean_Å": 2.13}, "Ta": {"count": 8, "shortest_Å": 2.69, "mean_Å": 3.02}}, "charge_e": 1.52, "volume_Å³": 13.9, "moment_μB": 0.0, "atoms_near": "N 0.23 0.00 2.08; N -0.21 0.55 -2.04; N -1.26 -1.74 0.10; N -1.02 1.90 0.14; Ta -1.46 -1.33 -1.82; Ta 0.92 2.44 -0.94; Ta 2.03 -1.20 1.57; Ta -0.98 -1.59 2.20; N 2.95 -0.62 -0.16; Ta -1.22 1.54 2.32; Ta -2.04 1.54 -1.75; Ta 1.57 1.62 2.26; N -2.61 -0.15 1.88; N 0.70 -2.79 1.53"}, "moving_most_across_the_top": "the guest", "at_the_end": {"neighbours": {"N": {"count": 6, "shortest_Å": 1.99, "mean_Å": 2.2}, "Ta": {"count": 8, "shortest_Å": 2.69, "mean_Å": 3.08}}, "charge_e": 1.83, "volume_Å³": 11.1, "moment_μB": 0.0}, "jump_Å": 2.65, "neighbours_left_behind": 8, "other_atoms_that_moved_over_1_Å": [], "band": [[0.0, 0.0], [0.4, 0.88], [0.4, 1.37], [1.2, 2.69], [1.9, 2.39], [2.6, 2.35], [2.6, 2.22], [2.6, 2.45], [2.6, 2.49]], "band's_warnings": ["neb_end_point"], "other_bands'_tops_eV": ["2.93", "3.13 (unfinished)", "3.40 (unfinished)", "3.57 (unfinished)", "3.58 (unfinished)", "4.53 (unfinished)"], "moved_with_spin": false, "rise_in_the_cell's_pressure_from_start_to_top_GPa": 0.79}}, {"cell": 2, "doubts": ["Some of these results are doubtful; see the notes after them."], "solution_energy_eV": {"r²SCAN": 0.71, "PBEsol": 0.23, "RPBE": 1.05}, "barrier_eV": {"r²SCAN": 1.42, "PBEsol": 1.35, "RPBE": 1.11}, "top_over_the_element_eV": {"r²SCAN": 2.13, "PBEsol": 1.58, "RPBE": 2.17}, "end_over_start_eV": {"r²SCAN": 0.05, "PBEsol": 0.14, "RPBE": -0.14}, "log10_of_the_hop's_rate_per_s": {"100 °C": {"r²SCAN": -6.2, "PBEsol": -5.3, "RPBE": -2.2, "spread": 4.0}, "400 °C": {"r²SCAN": 2.5, "PBEsol": 3.1, "RPBE": 4.8, "spread": 2.3}}, "in_r²SCAN": {"start's_distance_from_the_void_Å": 0.7, "at_the_start": {"neighbours": {"N": {"count": 6, "shortest_Å": 2.09, "mean_Å": 2.21}, "Ta": {"count": 12, "shortest_Å": 2.7, "mean_Å": 3.23}}, "charge_e": 1.87, "volume_Å³": 11.9, "moment_μB": 0.0, "atoms_near": "N 2.01 -0.49 -0.29; N 0.73 0.50 1.91; N 0.04 -1.90 0.93; N -0.76 2.03 0.44; N -1.91 -0.01 -1.38; N 0.39 -1.44 -1.89; Ta -1.47 -2.06 -0.95; Ta -1.29 1.14 2.35; Ta 2.10 -1.06 1.79; Ta -0.36 0.17 -2.97; Ta 1.40 2.38 1.33; Ta -2.00 2.11 -1.20; Ta 1.37 -2.80 -0.60; N 2.12 2.35 -0.76; Ta -2.01 -1.80 1.89; Ta -3.54 -0.15 0.12; Ta 2.62 -0.73 -2.31; N -0.61 2.28 -2.68"}, "host_atoms_displaced_over_1_Å_at_the_start": {"N": 1}, "rise_in_the_cell's_pressure_on_insertion_GPa": -0.14, "estimated_change_at_a_relaxed_volume_eV": {"solution_energy": 0.0, "barrier": -0.05}, "at_the_top": {"neighbours": {"N": {"count": 4, "shortest_Å": 2.06, "mean_Å": 2.17}, "Ta": {"count": 11, "shortest_Å": 2.56, "mean_Å": 3.34}}, "charge_e": 1.42, "volume_Å³": 14.7, "moment_μB": 0.2, "cell's_moment_μB": 0.3, "atoms_near": "N 0.42 -2.00 -0.26; N 1.95 0.64 0.43; N -0.75 1.94 -0.66; N -0.77 -0.77 2.08; Ta -1.79 1.40 1.19; Ta 2.42 -1.46 0.56; Ta 1.33 2.55 0.14; Ta -2.12 -1.87 0.87; Ta -1.24 -1.82 -1.99; N 2.64 -0.93 -1.59; N -2.06 -0.01 -2.72; N 0.52 -1.37 -3.10"}, "moving_most_across_the_top": "N, 2.3 Å from the guest", "at_the_end": {"neighbours": {"N": {"count": 3, "shortest_Å": 1.99, "mean_Å": 2.11}, "Ta": {"count": 9, "shortest_Å": 2.63, "mean_Å": 3.0}}, "charge_e": 1.09, "volume_Å³": 15.3, "moment_μB": 0.0}, "jump_Å": 2.35, "neighbours_left_behind": 11, "other_atoms_that_moved_over_1_Å": ["N 1.3"], "band": [[0.0, 0.0], [0.2, 0.46], [0.3, 0.43], [0.3, 0.6], [0.5, 0.88], [1.2, 1.36], [1.2], [1.1, 1.53], [1.5, 1.48], [2.2, 0.69], [2.4, 0.13]], "other_bands'_tops_eV": ["3.71", "3.53 (unfinished)", "3.59 (unfinished)", "4.31 (unfinished)", "4.44 (unfinished)"], "proposed_paths_that_gave_no_band": 1, "moved_with_spin": false, "rise_in_the_cell's_pressure_from_start_to_top_GPa": 1.71}, "notes_on_the_results": {"doubts": ["The motion across the top is chiefly that of other atoms, so the barrier of the hopping atom's own step may differ."]}}, {"cell": 2, "solution_energy_eV": {"r²SCAN": -0.31, "PBEsol": -0.56, "RPBE": 0.06}, "barrier_eV": {"r²SCAN": 0.83, "PBEsol": 0.65, "RPBE": 0.69}, "top_over_the_element_eV": {"r²SCAN": 0.52, "PBEsol": 0.08, "RPBE": 0.75}, "end_over_start_eV": {"r²SCAN": 0.42, "PBEsol": 0.22, "RPBE": 0.32}, "log10_of_the_hop's_rate_per_s": {"100 °C": {"r²SCAN": 1.7, "PBEsol": 4.1, "RPBE": 3.5, "spread": 2.4}, "400 °C": {"r²SCAN": 7.0, "PBEsol": 8.3, "RPBE": 8.0, "spread": 1.3}}, "in_r²SCAN": {"start's_distance_from_the_void_Å": 2.2, "at_the_start": {"neighbours": {"N": {"count": 5, "shortest_Å": 1.95, "mean_Å": 2.14}, "Ta": {"count": 11, "shortest_Å": 2.84, "mean_Å": 3.32}}, "charge_e": 2.08, "volume_Å³": 12.1, "moment_μB": 0.0, "atoms_near": "N -1.30 0.74 1.25; N 1.09 -1.32 1.03; N 0.68 1.61 -1.01; N -0.03 -1.24 -1.69; N -1.84 0.80 -1.70; Ta -0.27 -2.82 -0.26; Ta 2.40 -1.42 -0.76; Ta 0.85 0.35 -2.79; Ta 2.74 1.45 -0.66; Ta -2.26 -1.04 2.06; Ta 0.68 3.21 0.31; Ta -2.97 1.48 0.03; N -0.55 -0.42 3.38; N -2.17 -2.64 0.60; N 2.31 2.24 1.31; N -1.50 3.19 -0.15; Ta 0.18 -2.31 2.73"}, "host_atoms_displaced_over_1_Å_at_the_start": {"Ta": 1}, "rise_in_the_cell's_pressure_on_insertion_GPa": 1.17, "estimated_change_at_a_relaxed_volume_eV": {"solution_energy": -0.03, "barrier": 0.01}, "at_the_top": {"neighbours": {"N": {"count": 5, "shortest_Å": 1.93, "mean_Å": 2.28}, "Ta": {"count": 10, "shortest_Å": 2.87, "mean_Å": 3.25}}, "charge_e": 1.74, "volume_Å³": 14.2, "moment_μB": 0.0, "atoms_near": "N -1.77 0.67 0.40; N 1.00 -1.89 0.22; N 0.36 1.54 -1.47; N -0.32 -1.16 -2.19; N -0.71 -0.30 2.53; Ta -0.72 -2.64 -0.84; Ta 2.17 -1.35 -1.45; Ta -2.61 -1.02 1.32; Ta -0.08 -2.28 2.10; Ta 2.45 1.48 -1.20; N 1.99 2.32 0.74; Ta 0.34 3.24 -0.33; N 3.32 -0.22 0.03; Ta 0.50 0.37 -3.30; Ta -1.70 1.64 2.45; N -2.22 0.90 -2.45"}, "moving_most_across_the_top": "the guest", "at_the_end": {"neighbours": {"N": {"count": 5, "shortest_Å": 2.07, "mean_Å": 2.21}, "Ta": {"count": 10, "shortest_Å": 2.9, "mean_Å": 3.17}}, "charge_e": 1.67, "volume_Å³": 13.4, "moment_μB": 0.0}, "jump_Å": 2.08, "neighbours_left_behind": 9, "other_atoms_that_moved_over_1_Å": ["N 1.3"], "band": [[0.0, 0.0], [0.1, 0.11], [0.7, 0.83], [1.2, 0.68], [1.5, 0.3], [0.35], [1.7, 0.42], [1.8, 0.46], [2.1, 0.27]], "band's_warnings": ["neb_end_point"], "other_bands'_tops_eV": ["5.09 (unfinished)", "5.92 (unfinished)"], "proposed_paths_that_gave_no_band": 1, "moved_with_spin": false, "rise_in_the_cell's_pressure_from_start_to_top_GPa": -0.26}}, {"cell": 3, "solution_energy_eV": {"r²SCAN": 0.0, "PBEsol": -0.53, "RPBE": 0.23}, "barrier_eV": {"r²SCAN": 1.94, "PBEsol": 1.74, "RPBE": 1.69}, "top_over_the_element_eV": {"r²SCAN": 1.94, "PBEsol": 1.21, "RPBE": 1.91}, "end_over_start_eV": {"r²SCAN": 1.78, "PBEsol": 1.72, "RPBE": 1.55}, "log10_of_the_hop's_rate_per_s": {"100 °C": {"r²SCAN": -13.3, "PBEsol": -10.6, "RPBE": -9.9, "spread": 3.4}, "400 °C": {"r²SCAN": -1.4, "PBEsol": 0.1, "RPBE": 0.5, "spread": 1.9}}, "in_r²SCAN": {"start's_distance_from_the_void_Å": 0.7, "at_the_start": {"neighbours": {"N": {"count": 5, "shortest_Å": 2.02, "mean_Å": 2.19}, "Ta": {"count": 9, "shortest_Å": 2.9, "mean_Å": 3.07}}, "charge_e": 1.67, "volume_Å³": 12.8, "moment_μB": 0.0}, "host_atoms_displaced_over_1_Å_at_the_start": {}, "rise_in_the_cell's_pressure_on_insertion_GPa": 0.87, "estimated_change_at_a_relaxed_volume_eV": {"solution_energy": -0.01, "barrier": -0.03}, "at_the_top": {"neighbours": {"N": {"count": 5, "shortest_Å": 1.98, "mean_Å": 2.21}, "Ta": {"count": 9, "shortest_Å": 2.73, "mean_Å": 3.1}}, "charge_e": 1.8, "volume_Å³": 12.4, "moment_μB": 0.0, "atoms_near": "N 1.08 -1.14 1.20; N -0.93 1.54 -0.99; N -0.20 -1.38 -1.55; N -1.06 0.59 1.72; Ta -0.60 2.48 0.98; N 2.57 0.08 -1.16; Ta -2.21 -1.61 -0.78; Ta -0.41 0.45 -2.78; N 1.38 2.11 1.47; Ta 0.42 -2.92 0.08; Ta 0.64 0.24 2.90; N -1.54 -2.63 0.98; Ta 1.83 -1.58 -2.28; Ta 3.06 -1.25 0.43; Ta -2.33 -1.06 2.25; N -3.42 -0.38 0.51; Ta -3.14 1.36 -0.79"}, "moving_most_across_the_top": "the guest", "at_the_end": {"neighbours": {"N": {"count": 5, "shortest_Å": 2.01, "mean_Å": 2.19}, "Ta": {"count": 9, "shortest_Å": 2.65, "mean_Å": 3.08}}, "charge_e": 1.72, "volume_Å³": 12.2, "moment_μB": 0.0}, "jump_Å": 2.29, "neighbours_left_behind": 7, "other_atoms_that_moved_over_1_Å": [], "band": [[0.0, 0.0], [0.1, 0.08], [0.5, 0.45], [0.9, 0.63], [1.4, 1.07], [1.9, 1.94], [2.3, 1.68]], "other_bands'_tops_eV": ["1.94", "2.51 (unfinished)", "2.55 (unfinished)", "4.08 (unfinished)"], "moved_with_spin": false, "rise_in_the_cell's_pressure_from_start_to_top_GPa": 0.7}}, {"cell": 3, "solution_energy_eV": {"r²SCAN": 0.58, "PBEsol": 0.01, "RPBE": 0.64}, "barrier_eV": {"r²SCAN": 1.21, "PBEsol": 1.21, "RPBE": 1.17}, "top_over_the_element_eV": {"r²SCAN": 1.79, "PBEsol": 1.23, "RPBE": 1.81}, "end_over_start_eV": {"r²SCAN": 0.81, "PBEsol": 0.74, "RPBE": 0.88}, "log10_of_the_hop's_rate_per_s": {"100 °C": {"r²SCAN": -3.5, "PBEsol": -3.5, "RPBE": -2.9, "spread": 0.6}, "400 °C": {"r²SCAN": 4.1, "PBEsol": 4.1, "RPBE": 4.4, "spread": 0.3}}, "host_settled_by_eV": {"r²SCAN": 0.29}, "in_r²SCAN": {"start's_distance_from_the_void_Å": 0.1, "at_the_start": {"neighbours": {"N": {"count": 4, "shortest_Å": 2.06, "mean_Å": 2.12}, "Ta": {"count": 9, "shortest_Å": 2.75, "mean_Å": 2.98}}, "charge_e": 1.31, "volume_Å³": 13.5, "moment_μB": 0.0, "atoms_near": "N -0.88 1.13 -1.48; N -1.43 0.26 1.48; N 2.05 0.32 -0.09; N 0.27 -1.42 -1.73; Ta -1.74 -0.81 -1.97; Ta 2.05 -1.32 1.31; Ta -2.12 1.83 0.15; Ta -0.05 -2.92 -0.26; Ta 2.30 -0.93 -1.70; Ta 0.48 2.74 -1.23; Ta -0.14 2.04 2.31; N 0.23 -2.49 1.84; Ta -0.54 -0.88 3.02; Ta -2.86 -1.24 0.69; N -0.57 3.18 0.53; N -2.26 -2.46 -0.78; N 1.90 1.00 -2.81"}, "host_atoms_displaced_over_1_Å_at_the_start": {}, "rise_in_the_cell's_pressure_on_insertion_GPa": 1.54, "estimated_change_at_a_relaxed_volume_eV": {"solution_energy": -0.15, "barrier": 0.02}, "at_the_top": {"neighbours": {"N": {"count": 5, "shortest_Å": 2.06, "mean_Å": 2.2}, "Ta": {"count": 9, "shortest_Å": 2.75, "mean_Å": 3.03}}, "charge_e": 1.53, "volume_Å³": 13.2, "moment_μB": 0.0, "atoms_near": "N -1.54 0.58 1.24; N 1.80 0.86 -0.77; N 0.19 -1.40 -1.65; N -0.86 1.31 -1.69; N -0.12 -1.89 1.33; Ta 2.65 -0.55 0.49; Ta -1.69 -0.51 -2.26; Ta -0.61 -0.46 2.86; Ta -2.10 2.14 -0.16; Ta -0.80 -2.94 -0.40; Ta 0.57 2.74 -1.30; Ta -0.19 2.44 1.97; Ta -3.00 -0.89 0.41; Ta 2.05 -0.40 -2.43; N -2.55 -2.07 -1.21"}, "moving_most_across_the_top": "Ta, 2.7 Å from the guest", "at_the_end": {"neighbours": {"N": {"count": 4, "shortest_Å": 2.04, "mean_Å": 2.13}, "Ta": {"count": 8, "shortest_Å": 2.62, "mean_Å": 3.13}}, "charge_e": 1.66, "volume_Å³": 13.7, "moment_μB": 0.0}, "jump_Å": 1.93, "neighbours_left_behind": 6, "other_atoms_that_moved_over_1_Å": ["Ta 2.0"], "band": [[0.0, 0.0], [0.1, 0.17], [0.2, 0.25], [0.3, 0.23], [0.4, 0.59], [0.6, 1.21], [0.7, 0.81], [0.8, 0.65], [1.1, 0.84], [1.5, 1.11], [1.9, 0.79]], "band's_warnings": ["neb_end_point"], "other_bands'_tops_eV": ["1.84 (unfinished)", "2.14 (unfinished)", "2.16 (unfinished)", "2.42 (unfinished)", "2.57 (unfinished)", "3.15 (unfinished)"], "moved_with_spin": false, "rise_in_the_cell's_pressure_from_start_to_top_GPa": -0.13}}], "run_times": ["a search for paths on the learned potential PET-MAD-S 1.6 (113 atoms): 5,506 s on 16 vCPUs (AMD EPYC).", "r²SCAN relaxations and elastic bands in our DFT code, for a guest in a void, 16 runs (113 atoms): 14 to 170 s each on one H200.", "searches for saddles and their ends with a learned potential, and not DFT, 8 runs (113 atoms): 31 to 126 s each on one shared H100.", "searches for lower electronic states, and single points in r²SCAN, PBEsol and RPBE, in our DFT code, 8 runs (112 to 113 atoms): 39 to 130 s each on one H200.", "a search for paths on the learned potential PET-MAD-S 1.6, 4 runs (113 atoms): 1,692 to 2,960 s each on 4 vCPUs (AMD EPYC).", "r²SCAN relaxations and elastic bands in our DFT code, for a guest in a void, 3 runs (113 atoms): 48 to 59 s each on one H100.", "searches for lower electronic states, and single points in r²SCAN, PBEsol and RPBE, in our DFT code, 4 runs (112 to 113 atoms): 41 to 128 s each on one H100.", "r²SCAN relaxation of an element's crystal in our DFT code (1 atoms): 11 s on 8 vCPUs (AMD EPYC).", "PBEsol relaxation of an element's crystal in our DFT code (1 atoms): 8 s on 8 vCPUs (AMD EPYC).", "RPBE relaxation of an element's crystal in our DFT code (1 atoms): 9 s on 8 vCPUs (AMD EPYC)."]}